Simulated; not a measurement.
{"material": "amorphous Mo₅₉Ta₄₁", "nominal_atomic_percent": {"Mo": 59.0, "Ta": 41.0}, "how_its_cells_were_made": "The learned potential PET-MAD-S 1.6 cooled 6 melts of about 100 atoms (starting temperature 2500 to 2800 K) at 22 to 180 K/ps, with its pressure corrected to DFT's, to 45% of their starting temperature, and then to 300 K in a few ps. VASP, in r²SCAN at one k-point, without spin, then relaxed each glass's atoms and volume at 0 K. So fast a quench leaves more disorder than a real glass has, and the composition may really crystallise or unmix.", "cell": "Number 4 of 5. One cell's values scatter about the glass's.", "atoms_in_the_cell": {"Mo": 60, "Ta": 42}, "structure": {"method": "A learned potential's quench, relaxed in r²SCAN by VASP.", "cubic_cell_side_angstrom": 12.044, "positions_angstrom": {"Mo": [[0.92, 2.81, 10.2], [4.79, 1.24, 0.83], [5.31, 11.98, 10.08], [6.2, 8.39, 2.6], [8.55, 3.15, 0.96], [9.88, 11.22, 10.12], [0.69, 2.92, 2.84], [5.52, 11.83, 5.57], [8.65, 3.65, 10.54], [8.25, 0.38, 4.76], [7.12, 2.55, 8.59], [0.36, 11.2, 4.67], [6.96, 7.67, 9.67], [2.98, 10.33, 4.72], [6.36, 9.86, 7.94], [7.27, 10.58, 3.34], [9.7, 8.46, 11.07], [8.91, 4.26, 7.73], [8.17, 10.1, 5.94], [10.29, 1.58, 3.18], [8.34, 5.12, 5.18], [6.88, 2.33, 6.07], [8.51, 10.34, 0.7], [6.55, 5.16, 9.15], [3.41, 8.11, 3.22], [2.57, 0.31, 6.3], [10.92, 8.82, 5.97], [4.68, 10.85, 2.76], [4.81, 1.1, 7.91], [1.78, 9.37, 11.37], [5.69, 2.77, 10.79], [8.22, 7.92, 4.48], [3.65, 4.05, 11.86], [2.35, 2.45, 7.86], [3.47, 3.43, 2.58], [5.65, 1.39, 3.54], [2.47, 6.89, 0.32], [0.27, 1.54, 5.45], [3.92, 10.1, 7.38], [4.31, 3.93, 8.97], [0.7, 6.18, 5.69], [4.13, 8.74, 0.84], [1.77, 3.51, 5.16], [4.45, 6.54, 10.77], [6.06, 3.33, 1.63], [0.01, 7.22, 10.78], [9.95, 0.43, 0.53], [4.86, 7.33, 7.8], [5.96, 10.76, 0.5], [7.65, 0.72, 1.93], [3.27, 11.42, 0.13], [11.17, 4.63, 9.99], [9.95, 10.38, 3.52], [9.34, 8.22, 2.01], [1.19, 9.85, 6.86], [5.88, 4.19, 4.03], [3.26, 1.56, 10.34], [5.8, 6.68, 4.62], [3.56, 5.39, 4.62], [7.41, 10.17, 10.26]], "Ta": [[9.59, 2.05, 6.44], [12.0, 3.79, 7.59], [10.39, 11.4, 6.72], [6.91, 7.92, 0.18], [5.87, 4.76, 6.7], [2.51, 11.22, 9.23], [1.94, 5.28, 9.84], [1.3, 5.7, 3.17], [6.73, 5.17, 11.74], [5.53, 9.14, 5.28], [0.71, 8.68, 3.97], [11.93, 9.78, 9.29], [0.17, 6.98, 8.16], [4.7, 5.96, 1.82], [4.63, 9.28, 10.29], [11.28, 9.99, 0.44], [0.91, 4.76, 0.48], [9.73, 5.81, 0.19], [2.76, 5.23, 7.22], [0.1, 0.24, 2.16], [1.84, 10.16, 1.97], [7.42, 7.21, 7.03], [10.54, 4.64, 2.4], [9.23, 6.36, 9.53], [4.2, 2.57, 5.64], [11.06, 4.08, 4.95], [2.46, 8.12, 8.98], [7.69, 5.79, 2.42], [7.71, 0.83, 11.12], [12.02, 7.5, 1.34], [9.23, 9.11, 8.25], [11.15, 2.7, 0.33], [10.14, 1.82, 9.4], [10.09, 6.38, 6.75], [2.0, 1.95, 0.72], [0.28, 0.66, 8.12], [7.9, 0.07, 7.95], [8.24, 2.98, 3.64], [0.45, 0.14, 11.1], [10.61, 6.88, 3.98], [2.81, 0.88, 3.45], [2.86, 7.81, 5.97]]}}, "density": {"method": "The volume that VASP's r²SCAN gave after the learned potential's quench.", "known_error": "Against 31 measured amorphous metals it was 3% high on average, and its root-mean-square error in a change was 9%.", "g_per_cm3": 12.7}, "resistivity": {"method": "Calculated by the Kubo–Greenwood formula, in r²SCAN without spin, by our plane-wave PAW DFT code, at 500 eV on a shifted 3×3×3 mesh. The formula's delta function is broadened to a half-width of 0.1 eV at 1/e of its height. The conductivity is averaged over the axes. The structure is VASP's relaxed one, with no thermal motion, so the temperature enters only by the Fermi function. Spin–orbit coupling, localisation beyond the cell, and a real sample's impurities, voids and surfaces are left out.", "known_error": "It narrowly missed our bar on 93 measured amorphous metals with under 40% of Mn, Fe and Co. It was about 10% low on average, and the root-mean-square error of the logarithm was 26% (32% among films), against 53% for one constant. By a split made afterwards, the 71 that are based on transition metals give 21% against 28%, with 83% of clearly different pairs in the right order, where our bar is 85%. All ten that measure over 300 µΩ cm came out at 0.4 to 0.7 of that. Only one of the 93 held nitrogen, and none was a boride or phosphide of an early transition metal.", "at_300_k_microohm_cm": 118.0, "at_other_broadenings_microohm_cm": {"0.05 eV": 123.0, "0.2 eV": 114.0, "0.4 eV": 112.0}, "notes_on_the_results": {"cautions": ["Among the checked alloys that were calculated at 100 to 200 µΩ cm, one constant did as well as this method (22%), so a small difference from another such alloy may not be real."]}}, "density_of_states": {"method": "Our sums over the same levels, in r²SCAN without spin, by our plane-wave PAW DFT code, each broadened by exp(−x²/s²) with s = 0.15 eV, and counting both spins.", "known_error": "It wasn't checked against measurements. A measured Sommerfeld coefficient is larger than the bare one, by the electrons' coupling to vibrations and spins.", "at_the_fermi_level_per_ev_and_atom": 0.84}, "run_times": ["r²SCAN ground state and Kubo–Greenwood sums in our DFT code (102 atoms): 404 s on 16 vCPUs (AMD EPYC)."]}